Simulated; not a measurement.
{"formula": "SrPtSb", "space_group": "P-6m2", "property": "phonon-limited electrical resistivity", "method": {"name": "Harmonic phonons and their coupling to the electrons by linear response in r²SCAN, without spin–orbit coupling, and then the Boltzmann equation, whose result our own script scales to the converged plasma energy", "program": "dft", "known_error": "In our tests it gave 0.35 to 1.6 times the measured resistivities of 37 compounds, and typically 0.85 times."}, "notes": ["The mesh of phonons stands for a supercell 14 Å wide. The electrons' smearing of 0.4 eV, with which the phonons were calculated, can hide a weak charge-density wave. For the sums over the Fermi surface, the phonons and their coupling were interpolated onto a much denser mesh.", "The resistivity that is given without an axis is the inverse of the conductivity's mean over directions, the mean free path is a mean too, and the plasma energy a root mean square.", "Spin–orbit coupling is left out, which may matter with Pt.", "In our tests on 20 superconductors, λ in r²SCAN was typically 1.5 times the value inferred from experiment.", "The remaining notes are on the crystal's structure and ground state.", "A real form can lie above another if it is made at high pressure or temperature. DFT can also misrank two forms, as r²SCAN puts rutile above anatase, and hcp Co above bcc."], "caution": "Some of these results are doubtful; see the notes after them.", "values": {"resistivity_300K_microohm_cm": 25, "resistivity_by_axis_300K_microohm_cm": {"a": 18, "c": 110}, "resistivity_rise_300K_percent_per_K": 0.34, "resistivity_77K_microohm_cm": 5.6, "resistivity_of_8nm_wire_along_best_of_three_axes_300K_microohm_cm": 28, "current_weighted_mean_free_path_300K_nm": 6.4, "drude_lifetime_300K_fs": 8.4, "electronic_thermal_conductivity_by_wiedemann_franz_300K_W_per_m_K": 29, "plasma_energy_eV": 4.8, "plasma_energy_by_axis_eV": {"a": 5.5, "c": 2.9}, "root_mean_square_fermi_speed_1e6_m_per_s": 0.72, "states_of_both_spins_at_fermi_level_per_eV_per_atom": 0.46, "electron_phonon_coupling_lambda": 0.52, "transport_electron_phonon_coupling": 0.5, "phonon_energy_below_which_half_of_the_transport_coupling_lies_meV": 7.3, "phonon_energy_below_which_half_of_the_resistivity_at_77K_lies_meV": 7.1}, "structure": {"cell": {"a": 4.514, "c": 4.512}, "sites": [["Sr", "1a", 0, 0, 0], ["Pt", "1d", "1/3", "2/3", 0.5], ["Sb", "1f", "2/3", "1/3", 0.5]], "relaxed_in": "r²SCAN+rVV10", "starting_structure": "a calculated one from the Materials Project"}, "ground_state": {"method": "r²SCAN+rVV10", "program": "dft", "energy_above_hull_meV_per_atom": 6, "magnetic_order": "none"}, "notes_on_the_results": {"notes": ["The values aren't for the structure given, but for the one to which it relaxes again in r²SCAN without dispersion forces, where its volume is 1.8% larger.", "In μΩ cm, the resistivity is 1207 times the transport coupling, λ_tr, over the square of the plasma energy in eV, times 0.99 for how fully 300 K excites the phonons, and times 0.97 for the rest: the current favours the states that scatter least, and the bands change within kT of the Fermi level. The rise with temperature and the value at 77 K are by Ziman's formula, which at 77 K lay 10 to 80% above the full Boltzmann equation in our tests.", "The wire is a square one along a, the best of three directions at right angles, whose walls scatter every electron diffusely. Wires in other directions may differ: in our two tests on cubic metals, they gave up to 7% more in NiAl, and about twice as much in ReO₃.", "The mean free path isn't scaled to the converged plasma energy, and its convergence with the mesh for the Fermi surface wasn't checked. With an eighth of the points on the mesh for the Fermi surface, the resistivity comes out 1% lower, and changes by up to 3% along single directions, and the wire's differs by 1%. The full mesh's density of states is within 3% of the converged one. The phonons' own mesh wasn't refined. The phonons were calculated directly at none of the wavevectors that would double the primitive cell, so an instability there could be missed.", "The remaining notes are on the crystal's structure and ground state.", "The crystal lies 6 meV per atom above another structure of this formula, one from Alexandria in space group I4_1md."]}, "run_times": {"this_property": ["r²SCAN single point (3 atoms, 5×5×5 k-mesh): 7 s on 4 vCPUs (Intel Xeon).", "r²SCAN relaxation (3 atoms, 8×8×8 k-mesh, 6 steps): 16 s on 4 vCPUs (Intel Xeon).", "r²SCAN relaxation (3 atoms, 15×15×15 k-mesh, 5 steps): 12 s on 16 vCPUs (AMD EPYC).", "r²SCAN DFPT electron–phonon coupling with its ground state, Boltzmann resistivity and Eliashberg equations (3 atoms, 9×9×9 k-mesh, 3×3×3 q-mesh, 22×22×22 fine k- and q-mesh): 2.0 min on 16 vCPUs (AMD EPYC).", "Together these used 37 vCPU-minutes."]}}